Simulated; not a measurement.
{"formula": "K2CaV2O7", "space_group": "P-1", "property": "effective masses", "method": {"name": "r²SCAN without spin–orbit coupling or phonons, as the bare bands' conductivity masses, averaged over each edge's carriers at 300 K", "program": "The DFT code and BoltzTraP2 26.3.1"}, "notes": ["A carrier's mass is the harmonic mean over directions.", "The distance to the next band is the least at one k-point, among the states within 0.1 eV of the edge.", "A density-of-states mass gives the effective density of states at 300 K, and can lie under the conductivity mass where a band isn't parabolic.", "Values are capped at 50 mₑ. A heavier mass is only rough, and the interpolation's noise can make it far too light.", "Coordinates of k are in the reciprocal axes of the conventional cell.", "The remaining notes are on the crystal's structure and ground state.", "In a chromate or an alkali metal's vanadate, the gap in r²SCAN can be too wide, as four were by 15 to 23% in our tests."], "caution": "Some of these results are doubtful; see the notes after them.", "values": {"electron_mass_mₑ": 18, "electron_masses_by_direction_mₑ": {"at 24° from [110]": 12, "at 12° from [1−10]": 14, "at 5° from the normal to the ab plane": "over 50"}, "electron_density_of_states_mass_mₑ": 14, "effective_density_of_conduction_states_at_300_K_per_cm3": 1.4e+21, "conduction_bottom_at": "near k = (0.31, 0.19, −0.06)", "distance_to_the_next_conduction_band_eV": 0.0, "hole_mass_mₑ": 8.9, "hole_masses_by_direction_mₑ": {"at 4° from a": 3.5, "at 21° from b": 25, "at 5° from the normal to the ab plane": "over 50"}, "hole_density_of_states_mass_mₑ": 8.9, "effective_density_of_valence_states_at_300_K_per_cm3": 6.7e+20, "valence_top_at": "zone-boundary point k = (0, 0.5, −0.5)", "distance_to_the_next_valence_band_eV": 0.02}, "structure": {"cell": {"a": 5.799, "b": 7.148, "c": 10.433, "alpha": 99.64, "beta": 105.84, "gamma": 106.34}, "sites": [["K", "2i", 0.0775, 0.2225, 0.448], ["K", "2i", 0.3701, 0.109, 0.2112], ["Ca", "2i", 0.2792, 0.2718, 0.858], ["V", "2i", 0.1253, 0.7172, 0.8966], ["V", "2i", 0.2985, 0.7003, 0.3602], ["O", "2i", 0.0248, 0.7535, 0.0309], ["O", "2i", 0.0984, 0.8343, 0.3336], ["O", "2i", 0.1356, 0.442, 0.2535], ["O", "2i", 0.2211, 0.9373, 0.8557], ["O", "2i", 0.3724, 0.6859, 0.5232], ["O", "2i", 0.3732, 0.6266, 0.9287], ["O", "2i", 0.4379, 0.1969, 0.679]], "relaxed_in": "r²SCAN", "starting_structure": "a calculated one from the Materials Cloud three-dimensional crystals database, as copied in the data set Massive Atomic Diversity"}, "ground_state": {"method": "r²SCAN", "program": "dft", "energy_above_hull_meV_per_atom": 0, "magnetic_order": "none"}, "notes_on_the_results": {"notes": ["Electrons, whose edge lies at a point near k = (0.31, 0.19, −0.06): 11.7 mₑ at 24° from [110], 14.4 at 12° from [1−10] and 73 at 5° from the normal to the ab plane, with a harmonic mean of 17.8. Their density-of-states mass, with all bands and valleys, is 14.4 mₑ. At the edge's own wavevector, the next band lies 0.14 eV higher. Among the states within 0.1 eV of the edge, that vertical distance falls to zero.", "Holes, whose edge lies at the zone-boundary point k = (0, 0.5, −0.5): 3.45 mₑ at 4° from a, 25.3 at 21° from b and 160 at 5° from the normal to the ab plane, with a harmonic mean of 8.95. Their density-of-states mass, with all bands and valleys, is 8.95 mₑ. At the edge's own wavevector, the next band lies 0.15 eV lower. Among the states within 0.1 eV of the edge, that vertical distance falls to about 0.02 eV."], "on_the_method": {"known_error": "We have no test on bands as narrow as its electrons' and holes', whose masses depend strongly on the functional, and whose real carriers often hop as small polarons."}}, "run_times": {"this_property": ["r²SCAN single point with band energies, 4 runs (24 atoms, 24 k-points): from 11 s (bands at 71 k-points) to 38 s (bands at 320 k-points) on 16 vCPUs (AMD EPYC), summing to 1.9 min.", "r²SCAN single point with band energies (24 atoms, 24 k-points, bands at 1 k-point): 15 s on 4 vCPUs (AMD EPYC).", "BoltzTraP2, band interpolation and Boltzmann transport (24 atoms, 13 bands, 334 irreducible k-points): 6 s on 4 vCPUs (AMD EPYC).", "Together these used 33 vCPU-minutes."]}}